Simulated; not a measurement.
{"formula": "Rh4IrPt7", "space_group": "P-3m1", "property": "relaxed structure and formation energy", "method": {"name": "r²SCAN", "program": "dft", "known_error": "On alloys and other crystals with few anions or none in our tests, it missed measured formation enthalpies by 0.05 eV per atom and volumes by 1.5% on average. Its competing phases and elements may have used any of our builds. Put on one zero, their energies agreed within 0.13 meV per atom in nine of ten, but about one magnetic run in fifty ended in another state."}, "notes": ["A learned potential took the relaxation's first steps, and DFT finished it. No distortion of lower symmetry was looked for, except any that an order of spins or orbitals brings, so the crystal may be unstable against one.", "The values with spin–orbit coupling rest on a further run, with no atom moved. All the others leave it out.", "The hull is built from a list of measured and predicted phases of these elements, in the same method. Most of those were relaxed by a learned potential and then loosely by DFT, which in a few left the potential's cell as it was.", "In our tests the cohesive energies of 22 transition metals missed by 0.4 eV per atom on average, and a compound carries its elements' errors in proportion.", "The states at the Fermi level are averaged over about 0.1 eV.", "A label such as Rh1 counts that element's sites, in the structure's order.", "The formation energy is relative to fcc Rh, fcc Ir and fcc Pt.", "Our list of phases has no other structure of this formula, so none was compared."], "caution": "Some of these results are doubtful; see the notes after them.", "structure": {"cell": {"a": 2.753, "c": 26.843}, "sites": [["Rh", "2d", "1/3", "2/3", 0.1654], ["Rh", "2d", "1/3", "2/3", 0.4177], ["Ir", "1a", 0, 0, 0], ["Pt", "1b", 0, 0, 0.5], ["Pt", "2c", 0, 0, 0.2483], ["Pt", "2d", "1/3", "2/3", 0.665], ["Pt", "2d", "1/3", "2/3", 0.9169]], "relaxed_in": "r²SCAN", "before_relaxation": {"source": "a calculated one from the Alexandria database", "space_group": "P-3m1", "cell": {"a": 2.778, "c": 27.078}, "sites": [["Rh", "2d", "1/3", "2/3", 0.1655], ["Rh", "2d", "1/3", "2/3", 0.4175], ["Ir", "1a", 0, 0, 0], ["Pt", "1b", 0, 0, 0.5], ["Pt", "2c", 0, 0, 0.2484], ["Pt", "2d", "1/3", "2/3", 0.6652], ["Pt", "2d", "1/3", "2/3", 0.9171]]}}, "values": {"formation_energy_eV_per_atom": 0.012, "energy_above_hull_meV_per_atom": 46, "cohesive_energy_eV_per_atom": 5.71, "band_gap_eV": 0.0, "states_at_fermi_level_per_eV_per_atom": 1.65, "unenhanced_sommerfeld_coefficient_mJ_per_K2_per_mol_of_atoms": 3.88, "density_g_per_cm3": 18.56, "volume_Å3_per_atom": 14.69, "magnetic_order": "none", "list_of_orders": [{"order": "parallel spins (0.7 μB on Rh and 0.4 μB on Pt)", "energy_meV_per_magnetic_atom": 0}, {"order": "spins opposed in all of the Rh1–Rh1 pairs at 9.06 Å (0.3 μB on Rh and 0.2 μB on only 3/5 of the Pt)", "energy_meV_per_magnetic_atom": 1.1}, {"order": "no moments", "energy_meV_per_magnetic_atom": 4.5}], "formation_energy_with_spin_orbit_eV_per_atom": 0.012, "band_gap_with_spin_orbit_eV": 0.0, "states_at_fermi_level_with_spin_orbit_per_eV_per_atom": 1.55, "dimensions_of_bonding": 3, "is_polar": false, "nearest_neighbours_Å": {"Rh–Pt": 2.72, "Ir–Pt": 2.74}, "neighbours": {"Rh1 and Rh2": "6 Pt at 2.72 to 2.73 Å and 6 Rh at 2.75 Å [cuboctahedron]", "Ir": "6 Pt at 2.74 Å and 6 Ir at 2.75 Å [cuboctahedron]", "Pt1": "6 Rh at 2.72 Å and 6 Pt at 2.75 Å [cuboctahedron]", "Pt2 and Pt3": "3 Rh at 2.73 Å and 9 Pt at 2.75 to 2.82 Å [cuboctahedron]", "Pt4": "3 Rh at 2.72 Å, 3 Ir at 2.74 Å and 6 Pt at 2.75 Å [cuboctahedron]"}, "lowest_mixture_of_other_formulas": [{"formula": "RhPt3", "space_group": "I4/mmm", "share_of_atoms": 0.667, "formation_energy_eV_per_atom": -0.025, "structure_is_from": "the Materials Project"}, {"formula": "Rh2IrPt", "space_group": "P4/mmm", "share_of_atoms": 0.333, "formation_energy_eV_per_atom": -0.05, "structure_is_from": "our own calculations"}], "energy_above_that_mixture_meV_per_atom": 46}, "notes_on_the_results": {"notes": ["This is the lowest state found from 40 collinear starts. The list's distances and energies, per magnetic atom, are from rougher runs with fewer k-points, on the structure relaxed from parallel spins. The atoms that count as magnetic here are all of the Rh and 1/7 of the Pt.", "With fewer k-points, parallel spins kept moments of up to 0.8 μB, which their final run lost."]}, "run_times": {"relaxation_and_ground_state": ["The learned potential PET-MAD, first guess at the structure, which DFT may not use (12 atoms): 10 s on 4 vCPUs (Intel Xeon).", "r²SCAN single point, 20 runs (12 atoms): from 10 s (225 k-points, light settings) to 33 s (225 k-points, spin-polarised, light settings) on 4 vCPUs, summing to 8.2 min.", "r²SCAN single point, 22 runs (spin-polarised): from 11 s (12 atoms, 392 k-points, light settings) to 90 s (24 atoms, 324 k-points) on 16 vCPUs, summing to 13 min.", "r²SCAN relaxation, 11 runs: from 10 s (12 atoms, 225 k-points, 5 steps) to 2.8 min (24 atoms, 324 k-points, spin-polarised, 7 steps) on 16 vCPUs, summing to 15 min.", "r²SCAN single point, 7 runs (24 atoms, 196 k-points, spin-polarised, light settings): 82 s to 2.0 min each on 16 vCPUs (AMD EPYC), summing to 12 min.", "r²SCAN single point with band energies (12 atoms, 392 k-points, bands at 122 k-points): 11 s on 16 vCPUs (AMD EPYC).", "r²SCAN single point with density of states (12 atoms, 144 k-points, 1,152-point k-mesh for the density of states): 10 s on 16 vCPUs (AMD EPYC).", "r²SCAN+SOC single point with density of states (12 atoms, 144 k-points, 1,152-point k-mesh for the density of states): 34 s on 16 vCPUs (AMD EPYC).", "Together these used 11 vCPU-hours."]}}